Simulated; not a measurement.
{"formula": "Pd2AsSe3", "space_group": "C2/m", "property": "orbital make-up of the electronic states", "method": {"name": "r²SCAN, with Löwdin's projections of the states", "program": "our DFT code", "known_error": "In our tests on 61 crystals, our DFT code and VASP agreed within 0.05 eV on a centre and 1 point on a share nine times in ten, but another choice of orbitals often changes a share by 10 to 60% of itself, and typically moves a centre by 0.1 eV, or by 0.3 for an early metal's d and 0.7 for a metal's p."}, "notes": ["Our DFT code projects the states on free atoms' orbitals, made orthogonal by Löwdin's method, and our own script averages over energy, so counts and shares are approximate.", "A shell's centre is the mean energy of the middle 80% of its filled states, over all its element's atoms, and its marks are the means around their 10% and 90% points. Its count includes its share of the bonds, so a formally empty shell has one too.", "Energies are from the Fermi level, and states are counted down to −12 eV, or −17 for As 4s, As 4p and Se 4p. A shell may have gaps between its marks, so its centre is a mean and needn't be a level. Weight in a distant band can pull a mark far out, and the centre too.", "Densities of states are of both spins, and are converged to about 5%, except beside narrow peaks and in dips. Those at the Fermi level are averaged over about 0.1 eV, so beside a steep edge they take in its tail.", "The rest of the states lies in shells that aren't named, such as most elements' outer s, or in no orbital, as between the atoms. Most metals' empty p shells aren't projected on, so their neighbours' counts and shares take in part of that weight.", "These states are calculated without spin–orbit coupling, which would split Se 4p."], "structure": {"cell": {"a": 13.446, "b": 7.501, "c": 4.729, "beta": 92.72}, "sites": [["Pd", "2a", 0, 0, 0], ["Pd", "2b", 0, 0.5, 0], ["Pd", "4e", 0.25, 0.25, 0], ["As", "4i", 0.148, 0, 0.6869], ["Se", "4i", 0.3404, 0, 0.2431], ["Se", "8j", 0.097, 0.231, 0.2759]], "relaxed_in": "r²SCAN", "starting_structure": "a calculated one from the Alexandria database"}, "values": {"filled_shells": {"Pd 4d": {"electrons_per_atom": 8.9, "centre_eV": -3.52, "lower_mark_eV": -5.5, "upper_mark_eV": -1.7}, "As 4s": {"electrons_per_atom": 1.8, "centre_eV": -10.51, "lower_mark_eV": -12.8, "upper_mark_eV": -4.0}, "As 4p": {"electrons_per_atom": 3.2, "centre_eV": -3.33, "lower_mark_eV": -7.1, "upper_mark_eV": -0.5}, "Se 4p": {"electrons_per_atom": 4.2, "centre_eV": -3.63, "lower_mark_eV": -6.0, "upper_mark_eV": -1.1}}, "states_at_the_fermi_level_per_eV_per_atom": 0.36, "mean_states_per_eV_per_atom_in_ranges_from_the_fermi_level": {"−1.5 to 0 eV": 0.5, "−0.3 to 0 eV": 0.34, "0 to 0.3 eV": 0.35, "0 to 1.5 eV": 0.42}, "shares_at_the_fermi_level_percent": {"Se 4p": 40, "Pd 4d": 28, "As 4p": 22, "As 4s": 3, "the rest": 8}, "states_at_the_fermi_level_per_eV_per_atom_of_its_element": {"Pd 4d": 0.3, "As 4s": 0.056, "As 4p": 0.46, "Se 4p": 0.29}}, "ground_state": {"method": "r²SCAN", "program": "our DFT code", "energy_above_hull_meV_per_atom": 99, "magnetic_order": "none"}, "notes_on_the_results": {"notes": ["Within 1.5 eV of the Fermi level the density of states, per eV and atom and averaged over about 0.1 eV, is highest (0.82) at the lower end of that range. Within 1.5 eV of the Fermi level it is lowest (0.32) at −0.10 eV."]}, "run_times": {"this_property": ["Our DFT code, r²SCAN single point with density of states (12 atoms, 288 k-points, 1,400-point k-mesh for the density of states): 96 s on 16 vCPUs (Intel Xeon)."]}}